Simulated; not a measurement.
{"formula": "Ca2Pd5Au5", "space_group": "Pmmm", "property": "relaxed structure and formation energy", "method": {"name": "r²SCAN", "program": "dft", "known_error": "On alloys and other crystals with few anions or none in our tests, it missed measured formation enthalpies by 0.05 eV per atom and volumes by 1.5% on average. Its competing phases and elements may have used any of our builds. Put on one zero, their energies agreed within 0.13 meV per atom in nine of ten, but about one magnetic run in fifty ended in another state."}, "notes": ["A learned potential took the relaxation's first steps, and DFT finished it. No distortion of lower symmetry was looked for, except any that an order of spins or orbitals brings, so the crystal may be unstable against one.", "The values with spin–orbit coupling rest on a further run, with no atom moved. All the others leave it out.", "The hull is built from a list of measured and predicted phases of these elements, in the same method. Most of those were relaxed by a learned potential and then loosely by DFT, which in a few left the potential's cell as it was.", "In our tests the cohesive energies of 22 transition metals missed by 0.4 eV per atom on average, and a compound carries its elements' errors in proportion.", "The states at the Fermi level are averaged over about 0.1 eV.", "A label such as Ca1 counts that element's sites, in the structure's order.", "The formation energy is relative to fcc Ca, fcc Pd (ferromagnetic in r²SCAN, unlike the real metal; the moments lower that metal by about 10 meV per Pd atom) and fcc Au.", "Our list of phases has no other structure of this formula, so none was compared."], "structure": {"cell": {"a": 4.514, "b": 5.418, "c": 9.44}, "sites": [["Ca", "1a", 0, 0, 0], ["Ca", "1g", 0, 0.5, 0.5], ["Pd", "1d", 0.5, 0, 0.5], ["Pd", "4v", 0.5, 0.2494, 0.2518], ["Au", "1f", 0.5, 0.5, 0], ["Au", "2q", 0, 0, 0.3336], ["Au", "2r", 0, 0.5, 0.1745]], "relaxed_in": "r²SCAN", "before_relaxation": {"source": "a calculated one from the Alexandria database", "space_group": "Pmmm", "cell": {"a": 4.566, "b": 5.473, "c": 9.516}, "sites": [["Ca", "1a", 0, 0, 0], ["Ca", "1g", 0, 0.5, 0.5], ["Pd", "1d", 0.5, 0, 0.5], ["Pd", "4v", 0.5, 0.25, 0.2523], ["Au", "1f", 0.5, 0.5, 0], ["Au", "2q", 0, 0, 0.333], ["Au", "2r", 0, 0.5, 0.1747]]}}, "values": {"formation_energy_eV_per_atom": -0.495, "energy_above_hull_meV_per_atom": 0, "cohesive_energy_eV_per_atom": 3.98, "band_gap_eV": 0.0, "states_at_fermi_level_per_eV_per_atom": 0.34, "unenhanced_sommerfeld_coefficient_mJ_per_K2_per_mol_of_atoms": 0.8, "density_g_per_cm3": 11.49, "volume_Å3_per_atom": 19.24, "magnetic_order": "none", "formation_energy_with_spin_orbit_eV_per_atom": -0.499, "band_gap_with_spin_orbit_eV": 0.0, "states_at_fermi_level_with_spin_orbit_per_eV_per_atom": 0.36, "dimensions_of_bonding": 3, "is_polar": false, "nearest_neighbours_Å": {"Pd–Pd": 2.7, "Pd–Au": 2.73, "Ca–Au": 3.07}, "neighbours": {"Ca1": "10 Au (2 at 3.15, 4 at 3.17 and 4 at 3.53 Å) and 8 Pd at 3.55 Å", "Ca2": "6 Au (2 at 3.07 and 4 at 3.13 Å) and 12 Pd at 3.53 Å", "Pd1": "4 Pd at 2.71 Å, 4 Au at 2.75 Å and 4 Ca at 3.53 Å [distorted icosahedron]", "Pd2": "3 Pd (1 at 2.70, 1 at 2.71 and 1 at 2.72 Å), 5 Au (2 at 2.73 and 3 at 2.74 Å) and 4 Ca (2 at 3.53 and 2 at 3.55 Å) [distorted icosahedron]", "Au1": "4 Pd at 2.74 Å, 4 Au at 2.79 Å and 4 Ca at 3.53 Å [distorted icosahedron]", "Au2": "6 Pd (4 at 2.74 and 2 at 2.75 Å), 3 Au (2 at 3.10 and 1 at 3.14 Å) and 3 Ca (2 at 3.13 and 1 at 3.15 Å)", "Au3": "4 Pd at 2.73 Å, 5 Au (2 at 2.79, 2 at 3.10 and 1 at 3.30 Å) and 3 Ca (1 at 3.07 and 2 at 3.17 Å)"}, "lowest_mixture_of_other_formulas": [{"formula": "CaPd3Au2", "space_group": "P6/mmm", "share_of_atoms": 0.583, "formation_energy_eV_per_atom": -0.481, "structure_is_from": "Alexandria"}, {"formula": "CaPd2Au4", "space_group": "I4/mmm", "share_of_atoms": 0.292, "formation_energy_eV_per_atom": -0.456, "structure_is_from": "OQMD"}, {"formula": "Ca2Pd3Au4", "space_group": "Fmmm", "share_of_atoms": 0.125, "formation_energy_eV_per_atom": -0.624, "structure_is_from": "Alexandria"}], "energy_above_that_mixture_meV_per_atom": -4}, "notes_on_the_results": {"notes": ["The relaxed crystal is itself among the listed phases, one from Alexandria.", "No lower state came from starting with parallel spins."]}, "run_times": {"relaxation_and_ground_state": ["The learned potential PET-MAD, first guess at the structure, which DFT may not use (12 atoms): 14 s on 4 vCPUs (AMD EPYC).", "r²SCAN single point, 4 runs (12 atoms): from 21 s (48 k-points, spin-polarised) to 59 s (144 k-points, spin-polarised, light settings) on 4 vCPUs, summing to 2.7 min.", "r²SCAN single point (12 atoms, 392 k-points): 11 s on 16 vCPUs (AMD EPYC).", "r²SCAN relaxation (12 atoms, 180 k-points, 5 steps): 13 s on 16 vCPUs (AMD EPYC).", "r²SCAN single point with band energies (12 atoms, 180 k-points, bands at 192 k-points): 16 s on 16 vCPUs (AMD EPYC).", "r²SCAN single point with density of states (12 atoms, 96 k-points, 768-point k-mesh for the density of states): 14 s on 16 vCPUs (AMD EPYC).", "r²SCAN+SOC single point with density of states (12 atoms, 96 k-points, 768-point k-mesh for the density of states): 61 s on 16 vCPUs (AMD EPYC).", "Together these used 42 vCPU-minutes."]}}